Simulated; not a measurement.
{"formula": "LaCrIrO6", "space_group": "P-31c", "property": "electric field gradients and quadrupole couplings", "method": {"name": "r²SCAN+U (U = 1 eV on Cr)", "program": "dft", "known_error": "These runs use the DFT code's usual PAW data, as the ground state did."}, "notes": ["The gradients are for atoms at rest. Vzz is the tensor's principal value of largest size. A coupling is the size of eQVzz/h, for the isotope's tabulated quadrupole moment Q (Stone, IAEA, INDC(NDS)-0833, 2021).", "Spin–orbit coupling is left out, which can move the gradients at and beside Ir. In our tests it moved some heavy elements' by next to nothing, and Bi's in Bi₂Se₃ by over half.", "The gradients are those of the magnetic state, whose order, uneven filling of the orbitals or slight distortion can give a site a gradient or an asymmetry that the structure's symmetry forbids. Where it makes a site's atoms differ, the largest is given. An NQR line leaves out the hyperfine field of that order, which would split it.", "The gradient at Ir depends on how its open d shell is filled, which spin–orbit coupling, left out here, can change. In our tests on four salts of Fe with nearly degenerate d orbitals, the splittings were mostly 1.6 to 3 times too large.", "The remaining notes are on the crystal's structure and ground state.", "The magnetic orders were compared without spin–orbit coupling, which is strong on Ir, and can change which is lowest.", "r²SCAN+U can choose the wrong magnetic order, or give one to a crystal that really has none."], "caution": "The crystal's structure or ground state is in some doubt; see the notes after the results.", "values": {"sites": {"La": {"Vzz_1e21_V_per_m2": -7.62, "asymmetry": 0.0, "isotope": "139La", "quadrupole_coupling_size_MHz": 38.0, "highest_NQR_line_MHz": 8.14}, "Cr": {"Vzz_1e21_V_per_m2": 0.57, "asymmetry": 0.0, "isotope": "53Cr", "quadrupole_coupling_size_MHz": 2.08, "highest_NQR_line_MHz": 1.04}, "Ir": {"Vzz_1e21_V_per_m2": 8.99, "asymmetry": 0.0, "Vzz_axis": "along c", "isotope": "191Ir", "quadrupole_coupling_size_MHz": 177, "highest_NQR_line_MHz": 88.6}, "O": {"Vzz_1e21_V_per_m2": 5.96, "asymmetry": 0.19, "isotope": "17O", "quadrupole_coupling_size_MHz": 3.69, "highest_NQR_line_MHz": 1.1}}}, "structure": {"cell": {"a": 5.145, "c": 10.314}, "sites": [["La", "2b", 0, 0, 0], ["Cr", "2c", "1/3", "2/3", 0.25], ["Ir", "2d", "2/3", "1/3", 0.25], ["O", "12i", 0.0024, 0.3732, 0.6466]], "relaxed_in": "r²SCAN+U (U = 1 eV on Cr)", "starting_structure": "a calculated one from the Open Quantum Materials Database"}, "ground_state": {"method": "r²SCAN+U", "program": "dft", "energy_above_hull_meV_per_atom": null, "magnetic_order": "antiferromagnetic"}, "notes_on_the_results": {"notes": ["By Löwdin's projections in the DFT code, Ir's d orbitals hold 6.63 electrons, and dxy + dx²−y² − (dxz + dyz)/2 − dz² is +0.04, with z along the axis of Vzz. These counts move charge from anions to cations, so they compare only between sites with like neighbours, and to about 0.03 electron. A positive imbalance makes Vzz more positive, but uneven p orbitals, which aren't counted, often outweigh it.", "The gradient at Ir is less sure than the known error says.", "The remaining notes are on the crystal's structure and ground state.", "The crystal has moments on Ir, which has no U, and in our tests on such compounds the gap in r²SCAN+U was typically a third of HSE06's.", "We don't give the energy above the hull, which is in doubt."]}, "run_times": {"this_property": ["r²SCAN+U single point with electric field gradients (18 atoms, 196 k-points, spin-polarised): 3.4 min on 4 vCPUs (Intel Xeon).", "r²SCAN+U single point (18 atoms, 196 k-points, spin-polarised): 29 s on 16 vCPUs (AMD EPYC).", "Together these used 21 vCPU-minutes."]}}